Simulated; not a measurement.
{"material": "amorphous Al₆₂B₂₀Si₁₁Ca₇ oxide", "family": "silicate glasses and oxynitrides", "design": {"base": "Al", "second": "Si", "second_percent": 11, "third": "Ca", "third_percent": 7, "fourth": "B", "fourth_percent": 20, "nitrogen": 0}, "nominal_atomic_percent": {"Al": 24.6, "B": 7.94, "Ca": 2.78, "O": 60.32, "Si": 4.37}, "method": "One cell of this glass, which learned potentials quenched from the melt and DFT then relaxed. One cell's values scatter about the glass's. Springs kept the hot anions from pairing. So fast a quench leaves more disorder than a real glass has, and the composition may really crystallise or unmix. VASP then calculated the cells in r²SCAN+rVV10 at one k-point, without spin. A learned potential proposes how the ions follow a strain or a field, and directions in which it slides are pinned. That can leave one cell's modulus a fifth too high. The moduli are Voigt's averages, an upper bound. Neighbours are counted within 1.32 times the cation's usual distance to its three nearest anions, and their means are over the cations. The mean bond length averages each kind of bond's median. The formation energy is from the elements' crystals and molecules, with no correction. The electrons' responses are plain r²SCAN's. The spectrum is of independent electrons on a finer mesh, with the empty bands raised by HSE06's shift. Tauc's line is fitted where α is 30,000 to 200,000 per cm, and no gap is given where it ends well below the cells' lowest transitions. The index is at 633 nm, from ε∞ in a finite field, with that spectrum's dispersion.", "check_against_measurements": {"summary": "Against measurements on dense films and bulk glasses of oxides and oxynitrides, this method's mean error, and its root-mean-square error in a change, were: density 1% low and 5% (45 cases); Young's modulus 18% low and 21% (29 cases); index 1% high and 3% (34 cases); dielectric constant κ 3% low and 37% (76 cases); Tauc gap 13% low and 23% (31 cases, and 1 with no value). Over amorphous materials of all sorts, they were 1% high and 2% for 50 bond lengths, and 1% high and 13% for 53 coordination numbers. No formation energy or thermal conductivity was compared.", "properties": {"density": {"bar": "met", "least_change_taken_as_resolved": "12%"}, "Young's modulus": {"bar": "missed, with an error in a change of 21% (23% among films), against a bar of 11% and 64% for predicting no change", "least_change_taken_as_resolved": "26%"}, "refractive index": {"bar": "missed, with an error in a change of 4.1% among films, against a bar of 3.5% and 19% for predicting no change", "least_change_taken_as_resolved": "7%"}, "dielectric constant κ": {"bar": "missed, with an error in a change of 37% (45% among films), against a bar of 15% and 90% for predicting no change", "least_change_taken_as_resolved": "57%"}, "Tauc gap": {"bar": "missed, with an error in a change of 23%, against a bar of 9% and 39% for predicting no change", "least_change_taken_as_resolved": "26%"}, "mean bond length": {"bar": "missed, with an error in a change of 2.7% among films, against a bar of 2% and 22% for predicting no change", "least_change_taken_as_resolved": "4%"}, "mean coordination number": {"bar": "missed, with an error in a change of 13% (15% among films), against a bar of 10% and 69% for predicting no change", "least_change_taken_as_resolved": "17%"}}}, "atoms_in_the_cell": {"Al": 24, "B": 8, "Ca": 3, "O": 59, "Si": 4}, "density_g_per_cm3": 2.757, "youngs_modulus_gpa": 105.148, "mean_coordination": 4.308, "mean_bond_length_angstrom": 1.791, "formation_energy_ev_per_atom": -3.053, "static_dielectric_constant": 7.057, "refractive_index": 1.612, "tauc_gap_ev": 6.311, "bulk_modulus_gpa": 72.951, "shear_modulus_gpa": 41.733, "electronic_dielectric_constant": 2.562, "hse06_gap_between_levels_at_gamma_ev": 5.771, "failures": [], "structure_from_the_learned_potential": {"cubic_cell_side_angstrom": 10.47, "positions_angstrom": {"Al": [[2.473, 8.986, 3.726], [0.231, 0.881, 4.942], [6.766, 10.423, 8.506], [2.019, 4.638, 1.262], [1.501, 7.427, 6.964], [3.807, 6.63, 0.133], [8.093, 0.405, 4.26], [0.19, 4.951, 8.925], [1.366, 7.828, 1.496], [4.73, 0.882, 9.905], [9.518, 0.741, 7.508], [4.953, 2.343, 7.021], [9.854, 5.187, 1.048], [8.433, 4.888, 3.627], [9.952, 7.904, 4.201], [5.66, 8.877, 4.119], [4.937, 0.804, 4.819], [4.179, 2.32, 1.919], [1.656, 0.222, 8.283], [7.023, 9.56, 1.171], [2.644, 10.273, 0.749], [5.39, 4.77, 3.471], [7.898, 8.13, 8.164], [2.639, 1.553, 4.647]], "B": [[9.117, 0.69, 2.091], [7.73, 8.068, 5.422], [5.703, 7.321, 1.928], [0.185, 0.892, 0.182], [9.211, 7.772, 0.167], [6.874, 2.94, 4.665], [2.283, 8.353, 9.213], [8.94, 3.341, 7.742]], "Ca": [[9.705, 5.729, 6.213], [5.072, 7.17, 7.327], [7.274, 2.772, 1.215]], "O": [[5.956, 2.395, 5.556], [10.247, 3.744, 7.712], [4.151, 0.668, 1.155], [3.366, 7.551, 9.171], [8.515, 2.113, 7.993], [8.453, 8.914, 4.523], [9.411, 1.161, 0.823], [6.048, 8.631, 2.396], [5.512, 3.434, 2.354], [3.023, 6.674, 6.424], [2.427, 6.383, 1.211], [0.63, 4.642, 2.497], [6.395, 7.775, 5.245], [6.939, 6.532, 8.563], [1.54, 5.106, 4.915], [1.72, 0.041, 4.451], [9.189, 7.737, 9.308], [0.663, 8.379, 3.033], [5.518, 1.155, 8.196], [9.122, 0.758, 5.703], [8.331, 8.482, 0.908], [4.109, 9.578, 4.49], [0.465, 7.746, 5.644], [2.81, 3.309, 1.858], [4.864, 2.576, 10.396], [6.417, 10.414, 4.603], [6.23, 8.859, 8.035], [5.297, 7.298, 0.654], [1.616, 8.73, 10.338], [4.125, 4.973, 4.633], [6.361, 0.032, 10.282], [8.002, 4.389, 7.553], [1.226, 0.766, 0.989], [2.934, 7.263, 3.932], [3.707, 1.442, 6.099], [0.737, 6.238, 7.962], [8.475, 4.543, 1.92], [7.771, 0.317, 2.232], [0.23, 0.723, 9.279], [9.009, 5.096, 9.79], [8.417, 9.984, 8.119], [0.778, 0.784, 6.856], [5.791, 6.307, 2.784], [1.179, 2.516, 4.46], [4.737, 3.78, 7.945], [0.779, 4.502, 0.021], [1.832, 8.888, 7.985], [4.005, 1.668, 3.602], [3.922, 4.981, 10.115], [2.758, 9.01, 1.965], [9.763, 0.666, 3.28], [3.081, 0.313, 9.371], [7.658, 2.185, 3.917], [6.559, 4.276, 9.847], [6.896, 4.35, 4.448], [9.005, 6.446, 4.064], [10.19, 6.975, 0.894], [9.641, 4.014, 4.593], [8.349, 7.59, 6.535]], "Si": [[2.936, 6.02, 4.918], [4.965, 3.934, 9.535], [7.6, 5.156, 8.957], [0.677, 4.049, 4.036]]}}, "structure_relaxed_by_dft": {"cubic_cell_side_angstrom": 10.48, "positions_angstrom": {"Al": [[2.469, 8.998, 3.732], [0.222, 0.879, 4.949], [6.752, 10.418, 8.52], [2.012, 4.659, 1.294], [1.51, 7.439, 6.973], [3.811, 6.643, 0.127], [8.097, 0.389, 4.261], [0.221, 4.955, 8.94], [1.368, 7.842, 1.5], [4.721, 0.889, 9.912], [9.511, 0.737, 7.505], [4.966, 2.339, 7.019], [9.86, 5.193, 1.048], [8.444, 4.896, 3.637], [9.965, 7.914, 4.209], [5.651, 8.877, 4.127], [4.941, 0.801, 4.819], [4.184, 2.326, 1.92], [1.645, 0.224, 8.284], [7.014, 9.562, 1.177], [2.635, 10.287, 0.752], [5.396, 4.765, 3.462], [7.905, 8.14, 8.173], [2.637, 1.548, 4.65]], "B": [[9.123, 0.679, 2.095], [7.734, 8.069, 5.427], [5.703, 7.325, 1.924], [0.177, 0.903, 0.178], [9.215, 7.782, 0.169], [6.887, 2.929, 4.658], [2.269, 8.366, 9.225], [8.97, 3.355, 7.741]], "Ca": [[9.721, 5.749, 6.23], [5.091, 7.156, 7.336], [7.299, 2.769, 1.225]], "O": [[5.966, 2.382, 5.55], [10.281, 3.757, 7.723], [4.137, 0.681, 1.149], [3.352, 7.561, 9.179], [8.533, 2.128, 7.986], [8.464, 8.92, 4.531], [9.408, 1.169, 0.824], [6.049, 8.635, 2.407], [5.535, 3.412, 2.363], [3.031, 6.689, 6.428], [2.433, 6.395, 1.212], [0.624, 4.654, 2.516], [6.396, 7.772, 5.244], [6.956, 6.541, 8.591], [1.548, 5.108, 4.931], [1.713, 0.038, 4.455], [9.198, 7.755, 9.316], [0.662, 8.376, 3.036], [5.515, 1.148, 8.204], [9.118, 0.75, 5.704], [8.325, 8.486, 0.909], [4.104, 9.589, 4.497], [0.467, 7.751, 5.654], [2.84, 3.354, 1.887], [4.864, 2.584, 10.401], [6.419, 10.413, 4.604], [6.227, 8.856, 8.034], [5.297, 7.329, 0.645], [1.607, 8.743, 10.356], [4.133, 4.982, 4.626], [6.348, 0.023, 10.295], [8.036, 4.416, 7.554], [1.223, 0.785, 0.986], [2.933, 7.274, 3.934], [3.712, 1.451, 6.096], [0.755, 6.251, 7.98], [8.494, 4.539, 1.929], [7.778, 0.298, 2.24], [0.219, 0.725, 9.283], [9.039, 5.1, 9.8], [8.407, 9.994, 8.124], [0.767, 0.783, 6.857], [5.793, 6.296, 2.765], [1.174, 2.513, 4.467], [4.768, 3.781, 7.941], [0.795, 4.513, 0.036], [1.812, 8.902, 7.995], [4.004, 1.656, 3.597], [3.97, 5.009, 10.104], [2.756, 9.03, 1.972], [9.772, 0.656, 3.284], [3.071, 0.314, 9.375], [7.673, 2.173, 3.907], [6.594, 4.26, 9.849], [6.905, 4.345, 4.44], [9.013, 6.456, 4.078], [10.197, 6.984, 0.9], [9.646, 4.023, 4.614], [8.352, 7.593, 6.545]], "Si": [[2.942, 6.029, 4.921], [4.994, 3.937, 9.533], [7.627, 5.164, 8.967], [0.676, 4.051, 4.055]]}}, "run_times": ["melt and quench on the learned potential PET-MAD-S 1.6 (with VASP's single points, to correct its pressure), 6 runs (98 to 99 atoms): 6,541 to 6,922 s each on 4 vCPUs (AMD EPYC).", "r²SCAN+rVV10 relaxation in VASP, 6 runs (98 to 99 atoms): 199 to 462 s each on 16 vCPUs (AMD EPYC, Intel Xeon).", "r²SCAN response to a field in VASP, 4 runs (98 to 99 atoms): 527 to 1,172 s each on 16 vCPUs (AMD EPYC, Intel Xeon).", "r²SCAN+rVV10 force constants in VASP, 4 runs (98 to 99 atoms): 363 to 885 s each on 16 vCPUs (AMD EPYC, Intel Xeon).", "r²SCAN+rVV10 elastic constants in VASP, 6 runs (98 to 99 atoms): 549 to 1,067 s each on 16 vCPUs (AMD EPYC, Intel Xeon).", "HSE06 levels in VASP, 4 runs (98 to 99 atoms): 83 to 137 s each on 16 vCPUs (AMD EPYC, Intel Xeon).", "r²SCAN optical spectrum in VASP, 4 runs (98 to 99 atoms): 462 to 607 s each on 16 vCPUs (AMD EPYC)."]}